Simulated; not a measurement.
{"formula": "Ba7Sc6Al2O19", "space_group": "P6_3/mmc", "property": "electronic permittivity and Born charges", "method": {"name": "HSE06 perturbation theory, with the ions held, on the structure from r²SCAN", "program": "dft", "known_error": "In our tests of HSE06 on 19 crystals without moments, the electronic permittivity was typically 2% from the measured one, and at worst 35% too low."}, "notes": ["The indices and the reflectance, at normal incidence, hold well below the gap and above the vibrations, and the polarisability is by Clausius and Mossotti's relation. A single permittivity is a mean over directions, and the single index and the reflectance follow from the mean electronic permittivity. The principal indices are listed lowest first, and the birefringence is their spread.", "Tensors have x along a and y in the plane of a and b, and a Born tensor is that of the atom at its site's listed position, with a row for each direction of the field. An element's sites are numbered in the structure's order.", "The remaining notes are on the crystal's structure and ground state.", "The gap in r²SCAN is typically 20 to 30% too narrow, by our tests."], "caution": "Some of these results are doubtful; see the notes after them.", "structure": {"cell": {"a": 5.797, "c": 35.323}, "sites": [["Ba", "2b", 0, 0, 0.25], ["Ba", "4e", 0, 0, 0.0535], ["Ba", "4f", "1/3", "2/3", 0.107], ["Ba", "4f", "1/3", "2/3", 0.6723], ["Sc", "4e", 0, 0, 0.1483], ["Sc", "4f", "1/3", "2/3", 0.0052], ["Sc", "4f", "1/3", "2/3", 0.5787], ["Al", "4f", "1/3", "2/3", 0.2011], ["O", "2c", "1/3", "2/3", 0.25], ["O", "12k", 0.166, 0.332, 0.6123], ["O", "12k", 0.1684, 0.3368, 0.1848], ["O", "12k", 0.4952, 0.9904, 0.5381]], "relaxed_in": "r²SCAN", "starting_structure": "a calculated one from the Materials Project"}, "values": {"electronic_permittivity": 3.7, "refractive_index": 1.92, "principal_refractive_indices": [1.921, 1.921, 1.928], "birefringence": 0.007, "reflectance_below_the_gap": 0.1, "electronic_polarisability_Å3_per_formula_unit": 58.1, "electronic_permittivity_tensor": [[3.69, 0, 0], [0, 3.69, 0], [0, 0, 3.72]], "born_charges_e": [{"site": "Ba1", "mean": 2.92, "tensor": [[2.12, 0, 0], [0, 2.12, 0], [0, 0, 4.53]]}, {"site": "Ba2", "mean": 2.62, "tensor": [[2.84, 0, 0], [0, 2.84, 0], [0, 0, 2.17]]}, {"site": "Ba3", "mean": 2.68, "tensor": [[2.88, 0, 0], [0, 2.88, 0], [0, 0, 2.3]]}, {"site": "Ba4", "mean": 2.64, "tensor": [[2.84, 0, 0], [0, 2.84, 0], [0, 0, 2.25]]}, {"site": "Sc1", "mean": 3.85, "tensor": [[3.82, 0, 0], [0, 3.82, 0], [0, 0, 3.89]]}, {"site": "Sc2", "mean": 3.33, "tensor": [[3.25, 0, 0], [0, 3.25, 0], [0, 0, 3.49]]}, {"site": "Sc3", "mean": 3.79, "tensor": [[3.81, 0, 0], [0, 3.81, 0], [0, 0, 3.74]]}, {"site": "Al", "mean": 2.67, "tensor": [[2.48, 0, 0], [0, 2.48, 0], [0, 0, 3.06]]}, {"site": "O1", "mean": -2.2, "tensor": [[-1.53, 0, 0], [0, -1.53, 0], [0, 0, -3.53]]}, {"site": "O2", "mean": -2.56, "tensor": [[-2.02, 0, 0], [0, -3.25, 0.46], [0, 0.48, -2.41]]}, {"site": "O3", "mean": -2.34, "tensor": [[-1.95, 0, 0], [0, -2.7, -0.38], [0, -0.36, -2.36]]}, {"site": "O4", "mean": -2.42, "tensor": [[-1.84, 0, 0], [0, -3.05, 0.45], [0, 0.32, -2.36]]}]}, "ground_state": {"method": "r²SCAN", "program": "dft", "energy_above_hull_meV_per_atom": 0, "magnetic_order": "none"}, "notes_on_the_results": {"notes": ["The structure's stability wasn't tested in HSE06. In r²SCAN a vibration at Γ is imaginary, at 80i cm⁻¹."]}, "run_times": {"this_property": ["HSE06 single point (68 atoms, 9 k-points): 64 s on 16 vCPUs (Intel Xeon).", "HSE06 DFPT permittivity and Born charges with their ground state (68 atoms, 9 k-points, further k-points of its own for the field's response): 5.5 min on 32 vCPUs (Intel Xeon).", "Together these used 3.2 vCPU-hours."]}}